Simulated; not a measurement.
{"formula": "Y2ScIn2", "space_group": "P4/mbm", "property": "relaxed structure and formation energy", "method": {"name": "r²SCAN", "program": "dft", "known_error": "On alloys and other crystals with few anions or none in our tests, it missed measured formation enthalpies by 0.05 eV per atom and volumes by 1.5% on average. Its competing phases and elements may have used any of our builds. Put on one zero, their energies agreed within 0.13 meV per atom in nine of ten, but about one magnetic run in fifty ended in another state."}, "notes": ["A learned potential took the relaxation's first steps, and DFT finished it. No distortion of lower symmetry was looked for, except any that an order of spins or orbitals brings, so the crystal may be unstable against one.", "The hull is built from a list of measured and predicted phases of these elements, in the same method. Most of those were relaxed by a learned potential and then loosely by DFT, which in a few left the potential's cell as it was.", "In our tests the cohesive energies of 22 transition metals missed by 0.4 eV per atom on average, and a compound carries its elements' errors in proportion.", "The states at the Fermi level are averaged over about 0.1 eV.", "The formation energy is relative to hcp Y (ferromagnetic in r²SCAN, unlike the real metal; the moments lower that metal by about 40 meV per Y atom), hcp Sc (ferromagnetic in r²SCAN, unlike the real metal; the moments lower that metal by about 40 meV per Sc atom) and tetragonal In.", "Our list of phases has no other structure of this formula, so none was compared."], "structure": {"cell": {"a": 7.876, "c": 4.419}, "sites": [["Y", "4g", 0.1737, 0.6737, 0], ["Sc", "2b", 0, 0, 0.5], ["In", "4h", 0.3707, 0.8707, 0.5]], "relaxed_in": "r²SCAN", "before_relaxation": {"source": "a calculated one from the Alexandria database", "space_group": "P4/mbm", "cell": {"a": 7.886, "c": 4.425}, "sites": [["Y", "4g", 0.1731, 0.6731, 0], ["Sc", "2b", 0, 0, 0.5], ["In", "4h", 0.3696, 0.8696, 0.5]]}}, "values": {"formation_energy_eV_per_atom": -0.528, "energy_above_hull_meV_per_atom": 40, "cohesive_energy_eV_per_atom": 3.94, "band_gap_eV": 0.0, "states_at_fermi_level_per_eV_per_atom": 0.71, "unenhanced_sommerfeld_coefficient_mJ_per_K2_per_mol_of_atoms": 1.68, "density_g_per_cm3": 5.48, "volume_Å3_per_atom": 27.41, "magnetic_order": "none", "dimensions_of_bonding": 3, "is_polar": false, "nearest_neighbours_Å": {"In–In": 2.88, "Sc–In": 3.09, "Y–In": 3.11}, "neighbours": {"Y": "6 In (2 at 3.11 and 4 at 3.27 Å) and 4 Sc at 3.65 Å", "Sc": "4 In at 3.09 Å and 8 Y at 3.65 Å [distorted cuboctahedron]", "In": "1 In at 2.88 Å, 2 Sc at 3.09 Å and 6 Y (2 at 3.11 and 4 at 3.27 Å)"}, "shortest_distances_of_other_pairs_Å": {"Y–Y": 3.87}, "lowest_mixture_of_other_formulas": [{"formula": "Y3In2", "space_group": "I4/mcm", "share_of_atoms": 0.571, "formation_energy_eV_per_atom": -0.592, "structure_is_by_analogy": true}, {"formula": "Y2Sc3In4", "space_group": "Pnma", "share_of_atoms": 0.257, "formation_energy_eV_per_atom": -0.575, "structure_is_by_analogy": true}, {"formula": "Sc2In", "space_group": "P6_3/mmc", "share_of_atoms": 0.171, "formation_energy_eV_per_atom": -0.477, "structure_is_from": "the Materials Project"}], "energy_above_that_mixture_meV_per_atom": 40}, "notes_on_the_results": {"notes": ["No lower state came from starting with parallel or opposed spins."]}, "run_times": {"relaxation_and_ground_state": ["The learned potential PET-MAD, first guess at the structure, which DFT may not use (10 atoms): 9 s on 4 vCPUs (Intel Xeon).", "r²SCAN single point, 8 runs (10 atoms): from 10 s (160 k-points, light settings) to 24 s (160 k-points, spin-polarised, light settings) on 4 vCPUs (AMD EPYC), summing to 2.3 min.", "r²SCAN single point, 3 runs (20 atoms, spin-polarised, light settings): from 17 s (96 k-points) to 23 s (80 k-points) on 16 vCPUs (AMD EPYC), summing to 62 s.", "r²SCAN relaxation (10 atoms, 160 k-points, 4 steps): 10 s on 16 vCPUs (AMD EPYC).", "r²SCAN single point with band energies (10 atoms, 160 k-points, bands at 90 k-points): 10 s on 16 vCPUs (AMD EPYC).", "Together these used 32 vCPU-minutes."]}}